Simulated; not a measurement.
{"material": "amorphous SiO₂/largely crystalline HfO₂ with an oxide layer of W, at 10.9×10¹⁴ cations/cm²", "family": "thinner and thicker dipole layers between amorphous silica and largely crystalline hafnia", "design": {"dopant": "W", "codopant": null, "share": 50, "cations": 12}, "added_cations_1e14_per_cm2": {"W": 10.88}, "method": "Learned potentials made this structure. NEP89 quenched the two films, and PET-MAD relaxed them, and then, with every mass set to 25 u, melted the middle of the stack at 5000 K, held it at 3200 K for 4.5 ps, cooled it to 1400 K in 9 ps and then to 100 K, and relaxed it. r²SCAN at 500 eV (PAW, Γ point, dipole correction) then relaxed it for up to 12 steps, towards 0.12 eV/Å. Atoms tagged 0 stayed where the potentials put them, and those tagged 2 moved as one body. The undoped stacks' and crystalline oxides' values were calculated beforehand in the DFT code, with the same PAW files. A threshold shift is the vacuum step of a blank, which is the same stack with a layer of HfO₂, less this stack's. Each film's order is measured by the strongest Bragg peak of its outermost 12 cations, which is 1 in a perfect crystal. With only that many atoms, even a glass has a sizeable peak by chance. They are mostly atoms that are held during the melt, so either film can be less ordered nearer the layer. A cell counts only if a chain of bonds to oxygen joins the silica to the hafnia. By our own rule, a bond is within 1.25 times the sum of two covalent radii, or 3.1 Å for Ag, Cd, Hg, Tl, Pb, Bi and Po. This test wasn't applied to the blank's cells, or to those of the check against measurements. The blank's layer has as many cations as this one. What HSE06 adds to the blank is taken from a blank with eight.", "check_against_measurements": "At this dose the method failed its check. With La, Al and Y, mean shifts from the blank were 0.37 V off, where predicting no shift gives 0.29, though the three came out in the measured order. From the stack with no layer, which wasn't the check's zero, they were 0.20 V off. The measured values were interpolated or scaled from other doses, and the other elements and quantities are unchecked at this one. No measured shift was compared for W.", "limits": "There is no silicon channel, gate metal or fixed charge, and the layer was put at the interface by hand. The potentials have no explicit long-range electrostatics. PET-MAD's energies favour large dipoles more than r²SCAN's do, so it probably exaggerates differences between layers. The slab's free faces can set its gap. The melt's height is fixed by an assumed volume for each oxide, which the added thickness mostly repeats.", "zero_of_the_shifts": "The blank only adds HfO₂ to HfO₂, which should shift nothing, yet its vacuum step lies 0.41 ± 0.05 V from that of the stack with no layer, for an unknown cause. So the zero of these shifts is unsure by about that much, and those from the blank were mostly more negative than the measured ones. This layer's mean shift is negative from the blank and positive from the stack with no layer, so the calculation doesn't show which way it moves a threshold.", "threshold_shift_of_all_cells_V": {"mean": -0.392, "standard_error": 0.086, "cells": 108, "mean_from_the_stack_with_no_layer": 0.01}, "r2SCAN": {"vacuum_step_hafnia_less_silica_eV": -0.79, "slab_gap_eV": 2.097, "highest_filled_state_shares": {"O": 0.93, "Si": 0.0, "Hf": 0.07, "W": 0.0}, "lowest_empty_state_shares": {"O": 0.4, "Si": 0.01, "Hf": 0.01, "W": 0.59}, "threshold_shift_V": -0.647, "largest_force_left_eV_per_angstrom": 0.425, "dopants": {"W": {"effective_coordination_number": 4.51, "oxygen_bond_angstrom": 1.829, "share_of_its_oxygens_on_Si": 0.13, "share_of_its_oxygens_on_Hf": 0.49}}, "strongest_Bragg_peak_of_the_outermost": {"Hf": 1.0, "Si": 0.53}, "fewest_bonds_to_cut_to_part_the_films": 5, "Si_O_Si_bridges": 45, "oxygens_on_one_Si": 6, "O_O_bonds": 0}, "structure_from_the_learned_potentials": {"cell_angstrom": [10.5, 10.5, 33.0], "elements": "O O O O Si O Si O O O O O Si O O Si Si Si O Si Si O O O Si O Si O O Si O O O Si O O O O O Si Si O O Si O O O O O Si Si O O O O O O Si Si O Si O O O Si Si O O Si O O Si O Hf Hf O O O O O O O O O O O O Hf O O Hf Hf O O O Hf Hf O O Hf O Hf Hf O Hf Hf Hf Hf O O Hf O Hf O O O O O O O O O O Hf O O O O Hf Hf Hf Hf O O O O Hf O Hf O O Hf O O W O W O O O O O O O W O O W O O O O O O O O O W O O O O O O O O W O O W O O W O O O W O O W W W", "tags": "010011110010000101000110111100010010000011101100100010111111000110101101212112222211122112221222111211121121112222121111211121222112122222212111111111111111111111111111111111111111111111111111", "positions_angstrom": [[7.958, 3.794, 7.746], [6.295, 8.82, 10.131], [5.118, 6.359, 5.446], [9.864, 5.05, 6.195], [2.955, 9.597, 9.683], [0.81, 2.757, 9.848], [3.144, 4.33, 11.173], [6.774, 8.143, 12.59], [9.252, 0.925, 7.897], [0.346, 1.408, 5.764], [4.598, 3.967, 11.792], [6.62, 9.999, 7.76], [1.799, 3.466, 8.708], [5.679, 4.941, 7.534], [5.818, 0.955, 5.586], [10.092, 6.948, 12.185], [1.825, 1.175, 6.442], [6.643, 7.564, 11.064], [1.164, 7.209, 6.652], [4.845, 2.131, 6.137], [5.746, 4.946, 5.902], [6.364, 3.725, 9.831], [6.32, 1.957, 11.788], [1.703, 10.051, 6.447], [0.996, 2.878, 13.038], [1.546, 9.391, 12.827], [8.855, 4.039, 12.321], [7.224, 4.34, 12.352], [5.318, 7.782, 7.775], [0.31, 5.913, 7.226], [3.46, 8.271, 6.101], [2.034, 3.827, 12.236], [8.858, 8.914, 8.926], [5.643, 9.071, 8.708], [3.314, 8.504, 10.807], [2.117, 8.838, 8.526], [7.311, 4.863, 5.437], [4.976, 3.59, 5.385], [1.847, 2.175, 7.73], [2.095, 8.552, 6.927], [9.254, 7.45, 9.509], [2.852, 6.514, 15.416], [7.788, 0.588, 10.084], [9.296, 1.217, 6.267], [10.396, 7.501, 10.674], [3.1, 3.779, 9.627], [4.357, 10.012, 9.026], [9.771, 6.56, 8.252], [7.902, 6.88, 10.286], [6.4, 3.652, 8.218], [5.002, 7.804, 6.175], [8.697, 2.614, 5.691], [9.177, 8.106, 12.893], [8.28, 0.032, 5.718], [10.295, 0.236, 10.159], [8.193, 0.297, 12.711], [2.877, 5.913, 11.021], [9.022, 0.01, 9.2], [7.797, 1.374, 11.48], [7.267, 3.017, 15.352], [6.719, 10.214, 6.122], [3.318, 1.574, 5.864], [5.481, 2.404, 7.647], [0.87, 1.534, 12.163], [0.943, 1.285, 10.566], [8.514, 4.124, 6.249], [2.309, 0.47, 10.218], [6.064, 8.851, 5.498], [6.108, 3.544, 11.429], [5.302, 6.672, 11.142], [1.253, 4.799, 7.959], [3.781, 7.147, 11.518], [6.286, 2.486, 25.791], [8.771, 9.498, 23.415], [7.751, 2.484, 27.184], [7.659, 4.34, 20.704], [2.272, 0.392, 23.389], [1.033, 5.987, 25.794], [1.033, 9.491, 25.791], [1.036, 2.49, 25.801], [9.009, 9.5, 25.593], [3.797, 7.74, 27.55], [6.208, 9.629, 17.348], [4.952, 1.416, 21.157], [10.371, 3.872, 23.901], [6.603, 4.232, 27.613], [3.76, 9.501, 25.594], [8.766, 2.439, 23.56], [8.656, 7.849, 21.926], [3.795, 4.238, 27.561], [5.173, 7.735, 26.084], [7.756, 5.983, 27.183], [2.073, 2.817, 17.011], [1.358, 7.739, 27.603], [9.011, 2.487, 25.602], [5.167, 0.737, 26.083], [3.543, 6.212, 23.42], [10.316, 9.627, 21.968], [2.232, 7.852, 23.109], [10.417, 0.74, 26.086], [4.966, 0.634, 23.917], [10.293, 9.769, 16.589], [3.497, 9.416, 23.554], [6.608, 7.734, 27.609], [0.854, 0.842, 22.172], [6.33, 8.029, 21.928], [7.756, 9.488, 27.18], [0.335, 7.661, 21.944], [4.893, 9.518, 22.059], [10.107, 0.757, 23.937], [2.505, 5.987, 27.18], [6.283, 9.486, 25.794], [2.504, 2.488, 27.188], [9.043, 4.238, 27.557], [9.98, 5.787, 22.125], [1.352, 0.737, 27.612], [7.559, 0.701, 23.761], [9.758, 3.468, 16.284], [2.874, 4.541, 19.785], [5.058, 3.922, 21.094], [9.042, 0.736, 27.558], [10.086, 7.761, 23.983], [8.917, 9.412, 18.071], [8.526, 6.351, 23.51], [6.6, 0.737, 27.609], [4.395, 6.717, 21.573], [3.794, 0.74, 27.557], [1.355, 4.241, 27.615], [10.42, 7.74, 26.081], [0.62, 4.079, 22.024], [3.217, 6.465, 19.972], [10.419, 4.236, 26.089], [5.052, 4.556, 23.703], [9.01, 5.989, 25.597], [9.048, 7.741, 27.55], [3.763, 5.984, 25.597], [2.504, 9.491, 27.178], [3.76, 2.492, 25.602], [5.168, 4.233, 26.088], [1.978, 2.484, 21.399], [6.284, 5.982, 25.798], [3.564, 2.739, 20.203], [4.811, 7.755, 23.972], [2.224, 5.042, 22.627], [6.009, 0.676, 22.43], [3.218, 1.176, 18.771], [2.544, 9.91, 18.98], [1.061, 8.683, 15.422], [8.952, 6.699, 19.47], [6.858, 2.477, 22.39], [1.557, 2.569, 14.544], [3.564, 7.39, 13.099], [0.396, 1.039, 17.475], [8.148, 4.499, 17.893], [7.866, 9.269, 13.674], [3.551, 9.471, 14.601], [6.792, 6.065, 22.238], [4.364, 6.186, 16.242], [7.807, 4.33, 23.608], [1.448, 7.092, 20.417], [5.062, 7.826, 15.914], [8.739, 9.124, 15.232], [4.739, 3.144, 18.293], [4.01, 6.26, 17.965], [10.418, 4.278, 19.934], [3.599, 8.574, 19.477], [4.618, 1.256, 15.974], [0.423, 2.211, 16.046], [6.097, 5.41, 15.964], [1.172, 9.188, 18.089], [7.255, 9.968, 21.744], [10.019, 3.507, 13.352], [8.797, 2.656, 11.384], [4.05, 4.131, 15.838], [10.112, 0.847, 15.182], [3.582, 9.73, 17.174], [7.334, 8.533, 18.245], [9.49, 5.469, 11.912], [6.565, 8.118, 19.846], [7.735, 4.54, 15.984], [8.598, 5.417, 14.775], [9.898, 2.324, 21.893], [6.26, 4.296, 22.345], [0.886, 6.853, 13.179], [7.445, 7.151, 17.254], [1.818, 10.344, 20.553], [8.832, 4.973, 19.526], [7.334, 8.035, 23.846], [6.325, 9.8, 14.558], [4.765, 9.765, 15.853], [3.865, 2.685, 16.847], [2.001, 8.185, 13.912]]}, "structure_after_r2SCAN": {"cell_angstrom": [10.5, 10.5, 33.0], "elements": "O O O O Si O Si O O O O O Si O O Si Si Si O Si Si O O O Si O Si O O Si O O O Si O O O O O Si Si O O Si O O O O O Si Si O O O O O O Si Si O Si O O O Si Si O O Si O O Si O Hf Hf O O O O O O O O O O O O Hf O O Hf Hf O O O Hf Hf O O Hf O Hf Hf O Hf Hf Hf Hf O O Hf O Hf O O O O O O O O O O Hf O O O O Hf Hf Hf Hf O O O O Hf O Hf O O Hf O O W O W O O O O O O O W O O W O O O O O O O O O W O O O O O O O O W O O W O O W O O O W O O W W W", "tags": "010011110010000101000110111100010010000011101100100010111111000110101101212112222211122112221222111211121121112222121111211121222112122222212111111111111111111111111111111111111111111111111111", "positions_angstrom": [[7.958, 3.794, 7.746], [6.307, 8.808, 10.123], [5.118, 6.359, 5.446], [9.864, 5.05, 6.195], [2.959, 9.587, 9.684], [0.812, 2.753, 9.844], [3.192, 4.292, 11.141], [6.85, 8.055, 12.537], [9.252, 0.925, 7.897], [0.346, 1.408, 5.764], [4.651, 3.968, 11.774], [6.62, 9.999, 7.76], [1.799, 3.466, 8.708], [5.679, 4.941, 7.534], [5.818, 0.955, 5.586], [10.182, 6.866, 12.11], [1.825, 1.175, 6.442], [6.665, 7.522, 11.009], [1.164, 7.209, 6.652], [4.845, 2.131, 6.137], [5.746, 4.946, 5.902], [6.391, 3.7, 9.824], [6.354, 1.941, 11.796], [1.703, 10.051, 6.447], [1.07, 2.856, 13.043], [1.595, 9.332, 12.948], [8.93, 3.99, 12.245], [7.304, 4.323, 12.297], [5.318, 7.782, 7.775], [0.31, 5.913, 7.226], [3.46, 8.271, 6.101], [2.1, 3.787, 12.205], [8.858, 8.914, 8.926], [5.643, 9.071, 8.708], [3.315, 8.472, 10.789], [2.117, 8.838, 8.526], [7.311, 4.863, 5.437], [4.976, 3.59, 5.385], [1.847, 2.175, 7.73], [2.095, 8.552, 6.927], [9.273, 7.454, 9.496], [3.067, 5.982, 15.25], [7.783, 0.562, 10.077], [9.296, 1.217, 6.267], [10.446, 7.497, 10.625], [3.127, 3.728, 9.599], [4.357, 10.012, 9.026], [9.771, 6.56, 8.252], [7.93, 6.856, 10.242], [6.4, 3.652, 8.218], [5.002, 7.804, 6.175], [8.697, 2.614, 5.691], [9.27, 8.014, 12.842], [8.28, 0.032, 5.718], [10.302, 0.235, 10.154], [8.223, 0.222, 12.678], [2.903, 5.869, 10.938], [9.028, 0.009, 9.198], [7.816, 1.332, 11.48], [7.623, 2.78, 14.874], [6.719, 10.214, 6.122], [3.318, 1.574, 5.864], [5.481, 2.404, 7.647], [0.917, 1.509, 12.162], [0.954, 1.281, 10.57], [8.514, 4.124, 6.249], [2.314, 0.458, 10.213], [6.064, 8.851, 5.498], [6.156, 3.526, 11.423], [5.325, 6.634, 11.048], [1.253, 4.799, 7.959], [3.808, 7.093, 11.442], [6.44, 2.146, 25.643], [8.933, 9.127, 23.249], [7.904, 2.144, 27.035], [7.743, 3.897, 20.552], [2.411, 0.066, 23.318], [1.186, 5.647, 25.646], [1.187, 9.151, 25.642], [1.189, 2.15, 25.652], [9.162, 9.16, 25.445], [3.951, 7.4, 27.402], [6.477, 9.054, 17.303], [5.163, 1.062, 21.002], [10.546, 3.534, 23.732], [6.757, 3.892, 27.465], [3.914, 9.161, 25.446], [8.92, 2.087, 23.417], [8.851, 7.497, 21.78], [3.949, 3.898, 27.412], [5.327, 7.395, 25.936], [7.909, 5.644, 27.034], [2.213, 2.136, 16.994], [1.512, 7.399, 27.455], [9.165, 2.148, 25.453], [5.321, 0.397, 25.935], [3.657, 5.869, 23.286], [10.499, 9.288, 21.799], [2.38, 7.504, 22.98], [10.571, 0.4, 25.937], [5.122, 0.287, 23.766], [10.41, 9.478, 16.554], [3.621, 9.083, 23.419], [6.762, 7.395, 27.461], [1.014, 0.504, 22.076], [6.394, 7.638, 21.848], [7.909, 9.148, 27.032], [0.5, 7.312, 21.794], [4.998, 9.178, 21.912], [10.253, 0.415, 23.79], [2.659, 5.647, 27.032], [6.436, 9.146, 25.646], [2.658, 2.148, 27.04], [9.197, 3.899, 27.409], [10.141, 5.446, 21.967], [1.505, 0.397, 27.464], [7.716, 0.333, 23.596], [9.912, 3.201, 16.101], [3.009, 4.108, 19.542], [5.142, 3.627, 21.065], [9.196, 0.396, 27.41], [10.254, 7.421, 23.836], [9.136, 8.642, 17.921], [8.705, 5.999, 23.359], [6.754, 0.397, 27.461], [4.532, 6.349, 21.451], [3.947, 0.4, 27.408], [1.508, 3.901, 27.466], [10.574, 7.4, 25.933], [0.745, 3.736, 21.841], [3.351, 6.032, 19.859], [10.573, 3.896, 25.941], [5.207, 4.21, 23.618], [9.164, 5.65, 25.449], [9.201, 7.401, 27.402], [3.916, 5.645, 25.449], [2.658, 9.152, 27.03], [3.914, 2.152, 25.454], [5.321, 3.893, 25.94], [2.124, 2.144, 21.323], [6.438, 5.643, 25.65], [3.738, 2.406, 20.186], [4.97, 7.401, 23.789], [2.396, 4.741, 22.332], [6.17, 0.301, 22.29], [3.434, 0.839, 18.717], [2.808, 9.544, 18.974], [1.2, 8.279, 15.48], [8.888, 6.222, 19.224], [7.0, 2.129, 22.302], [1.623, 2.551, 14.527], [3.633, 7.28, 13.032], [-0.011, 0.819, 17.461], [8.14, 3.954, 17.694], [7.964, 9.161, 13.606], [3.652, 9.168, 14.668], [6.973, 5.691, 22.081], [4.525, 5.661, 16.121], [7.971, 3.986, 23.5], [1.588, 6.717, 20.246], [5.21, 7.403, 15.773], [8.854, 9.062, 15.151], [5.072, 2.636, 18.372], [4.196, 5.868, 17.852], [10.471, 3.888, 19.745], [3.754, 8.11, 19.408], [4.911, 0.836, 16.077], [0.584, 1.908, 16.047], [6.152, 4.943, 15.479], [1.37, 9.101, 18.048], [7.368, 9.555, 21.6], [10.094, 3.504, 13.274], [8.84, 2.587, 11.354], [4.148, 3.648, 16.104], [10.698, 0.439, 15.034], [3.873, 9.326, 17.234], [7.514, 7.848, 18.177], [9.557, 5.412, 11.785], [6.666, 7.619, 19.769], [7.888, 4.232, 15.753], [8.786, 5.313, 14.764], [10.032, 1.978, 21.742], [6.415, 3.945, 22.275], [0.991, 6.737, 13.067], [7.327, 6.475, 17.143], [2.148, 9.98, 20.568], [8.853, 4.482, 19.309], [7.502, 7.666, 23.701], [6.423, 9.592, 14.538], [4.984, 9.244, 15.856], [4.075, 2.116, 17.022], [2.091, 8.037, 13.895]]}, "notes_on_the_results": {"note": "This is one small cell. Its step scatters from cell to cell by 0.6 to 1.2 V, depending on the layer, so only the mean of many is a prediction. A state's shares are as the DFT code divides it among the atoms, and another division would give other shares. In 25 of the 108 cells in the mean, cutting 3 bonds or fewer would part the two films. The other 83 have a mean shift of −0.36 ± 0.10 V."}, "run_times": ["melt and quench of 2 cells with the learned potential PET-MAD, 64 runs (192 atoms): 2,823 to 6,207 s each on 4 vCPUs (AMD EPYC, Intel Xeon).", "r²SCAN relaxation, 128 runs (192 atoms): 179 to 1,510 s each on 16 vCPUs (AMD EPYC, Intel Xeon).", "HSE06 single point, 4 runs (192 atoms): 663 to 1,367 s each on 16 vCPUs (AMD EPYC, Intel Xeon)."]}